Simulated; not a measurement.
{"formula": "Sr2VN3", "space_group": "C2/c", "property": "point defect", "of": {"defect": "O on N's site", "site": ["N", "8f", 0.2239, 0.3399, 0.3666]}, "method": {"name": "r²SCAN supercell at one k-point, searched from several starting structures in PBEsol, corrected for its size, and set against HSE06's band edges", "program": "VASP 6.6.1, with our DFT code for the band edges and the permittivity, and pydefect 0.10.1 for the correction", "known_error": "Twenty donors' levels were 0.15 eV from measured ones on average, but the seven deeper than 0.1 eV were 0.4 off and the worst 1.4; formation energies were 0.5 eV off for Schottky and Frenkel pairs, nearly all in halides, and a like calculation of neutral oxygen vacancies was 0.8 eV off."}, "notes": ["The remaining notes are on the crystal's structure and ground state.", "The gap in r²SCAN is typically 20 to 30% too narrow, by our tests."], "caution": "Some of these results are doubtful; see the notes after them.", "values": {"host_band_gap_eV": 2.54, "stable_charges": [1, 0], "further_charges_may_be_stable": true, "transition_levels": [{"charges": "+1/0", "above_valence_band_eV": null, "below_conduction_band_eV": null}], "formation_energy_with_fermi_level_at_valence_band_top_eV": {"+1": -1.61, "0": null}, "formation_energy_with_fermi_level_in_mid_gap_eV": -0.34, "growth_for_these_energies": {"favours_the_defect": "most", "chemical_potentials_from_elements_at_0_K_eV": {"O": -4.27, "N": -1.03}, "in_equilibrium_with": ["solid VN from the Materials Project", "solid SrO from the Materials Project"]}, "unpaired_electrons": {"+1": 0, "0": 1}}, "structure": {"cell": {"a": 5.703, "b": 10.987, "c": 12.296, "beta": 90.75}, "sites": [["Sr", "8f", 0.2456, 0.1109, 0.4228], ["Sr", "8f", 0.2464, 0.1973, 0.8539], ["V", "8f", 0.2449, 0.4978, 0.3359], ["N", "4e", 0, 0.0237, 0.25], ["N", "4e", 0, 0.5516, 0.25], ["N", "8f", 0.2239, 0.3399, 0.3666], ["N", "8f", 0.2394, 0.0894, 0.0467]], "relaxed_in": "r²SCAN", "starting_structure": "a calculated one from the Materials Project"}, "ground_state": {"method": "r²SCAN", "program": "our DFT code", "energy_above_hull_meV_per_atom": 0, "magnetic_order": "none"}, "notes_on_the_results": {"notes": ["Charges from +1 to −1 were calculated, in a supercell of 72 atoms whose images lie 10.2 Å apart. There, at one mean-value k-point, away from Γ, VASP relaxed eleven defect structures with PBEsol, and then, with r²SCAN, the best at each charge that the defect held. A relaxation stops, often at its first step in the second functional, once it is predicted to gain under 4 meV more in the first or 8 meV in the second, and that gain is counted. One that runs out of steps may have up to 50 meV left. The size correction (after Kumagai and Oba) uses a static permittivity of 15 to 25 by axis. Of three sites it is on the one that is lowest at a charge of +1, by 0.63 and 0.67 eV in PBEsol. Its other charges were started only there, and on another site its levels may differ. Of the four sites that N has, only three were calculated.", "Aligned by the mean electrostatic potential, HSE06's valence-band top lies 0.40 eV below r²SCAN's, and its conduction-band bottom 0.28 eV above r²SCAN's, whose gap is 1.85 eV with the supercell's settings. Unless it is said below, a deep level stays put while those edges move, so its depth changes by that edge's shift.", "It isn't known whether the defect can turn negative.", "At a charge of +1, it has 1 V at 1.83 Å and 1 Sr at 2.57 Å, where N had 1 V at 1.78 Å and 1 Sr at 2.61 Å. At a charge of 0 the defect has the localised electron. 42% of its orbital is on one V, with 27% in all on two more V nearby. The first V's 3 bonds to N, of 1.74 to 1.80 Å, lengthen by between 0.03 and 0.06 Å, and its bond to O, of 1.83 Å, lengthens by 0.03 Å.", "The following capture's numbers are only for information, and aren't settled, since the energy of one of its two charges isn't. At a charge of 0 the defect can capture a hole from the valence-band top, which frees 2.21 eV. The atoms then move, by 1.3 amu^½ Å in mass-weighted distance, and give 0.52 eV to phonons, so the emission peaks at 1.69 eV. Of that relaxation, 0.19 eV is the correction for the cell's size, mostly for the ions' polarisation beyond it. The motion and its forces are only those within the cell. By the forces that set off that motion, the phonons' mean energy is 85 meV, and so the Huang–Rhys factor is 6.0. That makes the band 0.49 eV wide at half its height in the cold, and 0.51 eV at 300 K. The two states' parabolas cross 1.4 eV up, which is the classical barrier to capture without light. Any error in HSE06's gap passes into these energies.", "At a charge of −1 the extra electrons spread widely from each of the search's usual starting structures that settled in PBEsol, whose conduction band lies too low. So three distorted starting structures were relaxed again at a k-point where that band lies 0.28 eV higher. None gave a settled structure with those electrons localised in the gap. A DX centre isn't ruled out.", "At a charge of 0 the electron is loosely trapped. In our tests such ones came out up to 1.1 eV deeper than in HSE06, so that charge's energy and levels aren't settled.", "These numbers aren't settled, and are only for information. With the Fermi level at the valence-band top, the formation energy came out at 0.60 eV at a charge of 0. A localised carrier's energy is from an orbital of the distorted cell without it, and moves with its band edge from r²SCAN to HSE06. Counted from the valence-band top, the runs put the level (+1/0) at 2.21 eV.", "N₂ and O₂ are taken as no richer than at 1000 K and 1 bar, and all else is at 0 K. With the Fermi level less than 1.61 eV above the valence-band top its energy is below zero, so it would form until it had pushed the Fermi level back.", "Only the nearest neighbours are listed, so longer bonds may be left out. HSE06 often makes so wide a gap too narrow, by a few tenths of an eV or, in the widest, by over 2 eV, so levels may lie further from one edge or both than is given, and one just inside the true gap may be missed. The edges' error also passes into the formation energies of charged states, and of those with a shallow or localised carrier."]}, "run_times": {"this_property": ["Our DFT code, r²SCAN single point (24 atoms, 30 k-points): 16 s on 4 vCPUs (AMD EPYC).", "Our DFT code, HSE06 single point with band energies (24 atoms, 30 k-points, bands at 5 k-points): 4.6 min on 16 vCPUs (AMD EPYC).", "Our DFT code, r²SCAN single point with band energies (24 atoms, 75 k-points, bands at 4 k-points): 12 s on 16 vCPUs (AMD EPYC).", "Our DFT code, r²SCAN DFPT Γ-point phonons, permittivity and Born charges with their ground state (24 atoms, 48 k-points, further k-points of its own for the field's response): 99 s on 16 vCPUs (AMD EPYC).", "pydefect, finite-size charge corrections, 13 runs: 2 to 3 s each on 4 vCPUs (AMD EPYC), summing to 30 s.", "Its runs, timed or not, include those on the perfect crystal, and any on an element, but not those behind its hull of competing phases."]}}